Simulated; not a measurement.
{"formula": "LaNdZr2O7", "space_group": "Imma", "property": "Bader charges", "method": {"name": "r²SCAN, with Bader's analysis of the density", "program": "our DFT code", "known_error": "In our tests on ten compounds of lanthanides with 4f in the core, our DFT code's charge on the lanthanide was 0.03 to 0.08 e higher than VASP's, and no other element's differed by more."}, "notes": ["A Bader charge is not an oxidation state: in a salt it's usually smaller, and in an alloy it also counts how the atoms share the space.", "Our own script averages the atoms' charges, and gives any maximum of the density on a bond between two like atoms of a non-metal or metalloid to those atoms.", "The remaining notes are on the crystal's structure and ground state.", "Nd is calculated as trivalent, with its 4f electrons held in the core, so their moment and levels are left out. Its PAW file is pslibrary's, regenerated with an added f projector that was set by agreement with VASP.", "The gap in r²SCAN is usually too narrow, but the 4f levels that are left out, above all Pr's and Tb's, can really lie inside a wide gap, and make the real one narrower still."], "structure": {"cell": {"a": 7.619, "b": 7.599, "c": 10.763}, "sites": [["La", "4a", 0, 0, 0], ["Nd", "4c", 0.25, 0.25, 0.25], ["Zr", "4b", 0, 0, 0.5], ["Zr", "4d", 0.25, 0.25, 0.75], ["O", "4e", 0, 0.25, 0.1273], ["O", "4e", 0, 0.25, 0.4165], ["O", "4e", 0, 0.25, 0.8322], ["O", "16j", 0.207, 0.0411, 0.6258]], "relaxed_in": "r²SCAN", "starting_structure": "a calculated one from the Materials Project"}, "values": {"mean_charges_e": {"La": 2.17, "Nd": 2.24, "Zr": 2.69, "O": -1.4}, "mean_basin_volumes_Å3": {"La": 18.1, "Nd": 16.6, "Zr": 10.1, "O": 14.4}}, "ground_state": {"method": "r²SCAN", "program": "our DFT code", "energy_above_hull_meV_per_atom": 1, "magnetic_order_without_4f_moments": "none"}, "run_times": {"this_property": ["Our DFT code, r²SCAN single point with Bader charges (22 atoms, 5×5×5 k-mesh): 36 s on 4 vCPUs (Intel Xeon)."]}}